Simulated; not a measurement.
{"subject": "A step of wet etching: the Si–N bond of Si(NHSiH₃)₂F–NHSiH₃, attacked in water by NH₂O⁻, with 3 further water molecules", "context": "The cluster is a free molecule that stands for one site of silicon nitride, with no lattice to hold it. The etchant is met in alkalis with hydroxylamine. Clusters and etchants are crossed systematically, so this needn't be a workable etch, and one step's rate isn't a film's etch rate.", "cluster_smiles": "F[Si:1](N[SiH3])(N[SiH3])[NH:2][SiH3]", "etchant_smiles": "[O-:3]N", "numbered_atoms": "1 is the centre, 2 leaves it, and 3 or an atom like it attacks. Protons on N, O, S and halogens are free to move, so the names are of the starting forms.", "total_charge": -1, "method": {"search": "A learned potential (OrbMol-v2), with a correction for the solvent that we fitted to DFT, searched at random for the complexes, intermediates and saddles, with protons passing directly or by way of the other molecules. It kept only paths on which the named etchant breaks the named bond, though a water may bind the centre too, and which leave the cluster's other bonds whole. So an attack by another of the molecules, on another bond or on a capping group may be faster. Most of that search ran on a quicker network that we taught to copy the potential, which then refined the lowest. All structures are closed shells, so no path by way of radicals, or of the solid's own electrons and holes, was searched.", "structures_and_vibrations": "B3LYP-D4 in PySCF, in a C-PCM continuum of water with SMD's radii (but at least 2 Å for metals), then converged the lowest candidates, followed each saddle downhill to both its ends by relaxations in short steps, and gave the vibrations, by differences of its forces. Its basis is def2-SVP on H to F, and def2-TZVP on heavier atoms without the main groups' f functions, with diffuse functions on N, chalcogens and halogens. Every structure, vibration and energy here is from DFT or beyond. ", "energies": "Final energies are single points by PySCF, in the def2-TZVPD basis with density fitting, in SMD's continuum of water at 25 °C, with SMD18's radii for Br and I and at least 2 Å for each metal. Elements past Kr have def2's scalar-relativistic core potentials, and there is no other relativity, no spin–orbit coupling and no counterpoise correction. The second continuum is C-PCM, with 1.2 times the van der Waals radii (1.32 Å for H, and at least 2.4 Å for metals) and no surface tensions. The values in a vacuum are on the same structures. There most ions with two or more negative charges don't bind their last electrons, which only the basis holds in. CCSD(T) is a composite estimate of its basis limit in a vacuum, with ωB97M-V's solvation energy added: Hartree–Fock in quadruple zeta, MP2's correlation extrapolated from triple and quadruple zeta (both by PySCF), and Psi4's DLPNO-CCSD(T) less its local MP2 in triple zeta, with its normal cut-offs, but for a tight one on pairs and looser ones on triples. The bases are jun-cc-pV(n+d)Z for H, B to F and Al to Cl, cc-pwCVnZ for the d block, and aug-cc-pwCVnZ less its highest diffuse shell for the heavier p block, with core potentials from Cu on. The d block's outer cores and the heavier p block's d shells are correlated, and other cores are frozen. On 14 small reactions of ours, the local approximation was 0.014 eV (0.6% of their mean size) from canonical CCSD(T) on average, and at most 0.04 eV (3%), and bound every complex a little too weakly.", "charges_and_bond_orders": "Charges, Wiberg's bond orders (both in intrinsic atomic orbitals) and frontier levels are ωB97M-V's in SMD. Atoms are numbered by their lines in that point's own structure, and angles are in degrees.", "free_energies": "A free energy adds to each method's energy the zero-point and thermal terms of a rigid rotor and harmonic oscillator, with Grimme's free-rotor entropy for soft modes, at 1 mol/L. Each state is the lowest arrangement that was found for it, with no symmetry number or entropy of conformers, so values are for one bond. Changes of conformer and of hydrogen bonds, the moves of protons away from an intermediate's centre or within the reactants' and products' complexes, and a metal's uptake of water are all taken to be fast.", "barriers_and_rates": "The barrier is the largest rise in free energy along the path, from the separate reactants, their complex, or any intermediate that is reached before that rise's top. B3LYP-D4, with estimated thermal terms, judges which minima off the path are so reached. But where such a minimum seemed deep enough to raise the barrier, and its way in lay within about 30 kJ/mol of that top, ωB97M-V at 25 °C settles it for all methods. Every method's barrier is along the path that is lowest by ωB97M-V, which needn't be its own lowest. Rates are Eyring's, with no tunnelling or recrossing. The continuum is that of pure water at 25 °C at every temperature, which is a rough stand-in for a hot or concentrated bath, and its own entropy is counted in the energy. Bringing molecules together costs a gas's entropy here, so a barrier from the separate reactants probably grows too fast with temperature, by roughly 15 kJ/mol in 100 K, and these rates give no reliable activation energy."}, "known_errors": "These calculations missed their check against measurements, in every method. On 31 measured rates of molecules in water, ωB97M-V's barriers are 13 kJ/mol (17%) off on average, which is over a hundredfold in rate. It orders 49 of 53 clearly different pairs of molecules' rates rightly, but its differences are about as far off as the measured ones are large. Against 19 etch rates of Si, Ge and their compounds, each taken as one site's barrier, it's 27 kJ/mol (30%) off, and orders only 16 of 21 clear pairs rightly, so it doesn't predict selectivities. Its 22 activation energies are 30 kJ/mol (51%) too low on average. No molecule tested an oxidation, fluoride's attack on Si, or any bond of Si or Ge but Si–O, and nothing tested HfO₂, ZrO₂, a low-k film or any III–V compound but AlN. For Si–N bonds, ωB97M-V's barriers are 38 kJ/mol (40%) too low on average against six etch rates of silicon nitride, and they wrongly make it faster than silica in dilute HF. In our own tests, three new searches in place of the one, with an earlier and less thorough way of following them up, moved 102 barriers by 4 kJ/mol (6%) on average, 13 of them by over 10, and by at most 26. Converging and vibrating the structures again in a triple-zeta basis on every atom moved 21 smaller cases' barriers by 1.2 kJ/mol (1.4%) on average, and by at most 4. The forces leave out the grid's response. Adding it, on a finer grid, moved 34 structures' free energies by 0.3 kJ/mol on average (0.4% of a typical barrier), and by at most 3.", "separate_reactants": {"about": "The zero of every level is the cluster alone at 1 mol/L, and the etchant together with its waters at 1 mol/L, each in the continuum. The etchant's waters are arranged as in a further search, for forms with fewer hydrogen bonds, whose softer vibrations lower the free energy. ", "cluster": {"centre": "Si2", "centre's_charge": 1.86, "centre's_neighbours": [{"atoms": "Si2–N7", "group": "NH(Si), which leaves", "length_ang": 1.703, "bond_order": 0.79, "charge": -1.2, "hydrogen_bonds_accepted": 0}, {"atoms": "Si2–F1", "group": "F", "length_ang": 1.627, "bond_order": 0.61, "charge": -0.59, "hydrogen_bonds_accepted": 0, "angle_from_the_leaving_atom": 109}, {"atoms": "Si2–N3", "group": "NH(Si)", "length_ang": 1.703, "bond_order": 0.79, "charge": -1.2, "hydrogen_bonds_accepted": 0, "angle_from_the_leaving_atom": 111}, {"atoms": "Si2–N5", "group": "NH(Si)", "length_ang": 1.704, "bond_order": 0.79, "charge": -1.2, "hydrogen_bonds_accepted": 0, "angle_from_the_leaving_atom": 110}], "highest_filled_eV": -10.02, "lowest_empty_eV": 0.86}, "etchant_with_its_waters": {"molecules": "H₂NO⁻ + 3 H₂O", "highest_filled_eV": -8.154, "imaginary_modes_counted_as_real_per_cm": ["20i"]}}, "mechanism": "associative: the centre takes a new group, and the bond breaks afterwards", "lowest_path_found": [{"point": "the reactants' complex", "molecules": "Si₄H₁₂N₃F + H₂NO⁻ + 3 H₂O", "free_energy_at_25_C_kJ_per_mol": {"ωB97M-V": 24.3, "PBE0-D3(BJ)": 18.4, "r²SCAN-D4": 16.9, "LC-ωPBE-D3(BJ)": 26.1, "ωB97M-V in C-PCM": 26.2}, "energy_without_thermal_terms_by_ωB97M-V_kJ_per_mol": -41.5, "centre": "Si2", "centre's_charge": 1.83, "centre's_neighbours": [{"atoms": "Si2–N7", "group": "NH(Si), which leaves", "length_ang": 1.692, "bond_order": 0.83, "charge": -1.22, "hydrogen_bonds_accepted": 0}, {"atoms": "Si2–F1", "group": "F", "length_ang": 1.638, "bond_order": 0.59, "charge": -0.6, "hydrogen_bonds_accepted": 0, "angle_from_the_leaving_atom": 110}, {"atoms": "Si2–N3", "group": "NH(Si)", "length_ang": 1.712, "bond_order": 0.78, "charge": -1.2, "hydrogen_bonds_accepted": 0, "angle_from_the_leaving_atom": 113}, {"atoms": "Si2–N5", "group": "NH(Si)", "length_ang": 1.71, "bond_order": 0.78, "charge": -1.2, "hydrogen_bonds_accepted": 1, "angle_from_the_leaving_atom": 111}]}, {"point": "saddle 1", "what": "Between the two ends of its descents, Si2–O9 forms.", "unstable_mode_per_cm": "23i", "that_mode_mostly_changes": ["Si2–O9"], "free_energy_at_25_C_kJ_per_mol": {"ωB97M-V": 33.9, "PBE0-D3(BJ)": 36.8, "r²SCAN-D4": 28.7, "LC-ωPBE-D3(BJ)": 40.5, "ωB97M-V in C-PCM": 39.1}, "energy_without_thermal_terms_by_ωB97M-V_kJ_per_mol": -36.3, "centre": "Si2", "centre's_charge": 1.83, "centre's_neighbours": [{"atoms": "Si2–N7", "group": "NH(Si), which leaves", "length_ang": 1.703, "bond_order": 0.8, "charge": -1.19, "hydrogen_bonds_accepted": 0}, {"atoms": "Si2–F1", "group": "F", "length_ang": 1.648, "bond_order": 0.57, "charge": -0.6, "hydrogen_bonds_accepted": 0, "angle_from_the_leaving_atom": 100}, {"atoms": "Si2–N3", "group": "NH(Si)", "length_ang": 1.707, "bond_order": 0.77, "charge": -1.19, "hydrogen_bonds_accepted": 0, "angle_from_the_leaving_atom": 122}, {"atoms": "Si2–N5", "group": "NH(Si)", "length_ang": 1.707, "bond_order": 0.79, "charge": -1.19, "hydrogen_bonds_accepted": 0, "angle_from_the_leaving_atom": 113}, {"atoms": "Si2–O9", "group": "O(N)", "length_ang": 2.969, "bond_order": 0.06, "charge": -0.67, "hydrogen_bonds_accepted": 2, "angle_from_the_leaving_atom": 76}]}, {"point": "intermediate 1", "what": "an adduct", "molecules": "Si₄H₁₄N₄OF⁻ + 3 H₂O", "free_energy_at_25_C_kJ_per_mol": {"ωB97M-V": -18.7, "PBE0-D3(BJ)": -6.6, "r²SCAN-D4": -16.9, "LC-ωPBE-D3(BJ)": -11.5, "ωB97M-V in C-PCM": -15.2}, "energy_without_thermal_terms_by_ωB97M-V_kJ_per_mol": -105.9, "centre": "Si2", "centre's_charge": 1.75, "centre's_neighbours": [{"atoms": "Si2–N7", "group": "NH(Si), which leaves", "length_ang": 1.748, "bond_order": 0.72, "charge": -1.17, "hydrogen_bonds_accepted": 0}, {"atoms": "Si2–F1", "group": "F", "length_ang": 1.792, "bond_order": 0.39, "charge": -0.62, "hydrogen_bonds_accepted": 0, "angle_from_the_leaving_atom": 87}, {"atoms": "Si2–N3", "group": "NH(Si)", "length_ang": 1.767, "bond_order": 0.69, "charge": -1.16, "hydrogen_bonds_accepted": 1, "angle_from_the_leaving_atom": 119}, {"atoms": "Si2–N5", "group": "NH(Si)", "length_ang": 1.744, "bond_order": 0.74, "charge": -1.17, "hydrogen_bonds_accepted": 0, "angle_from_the_leaving_atom": 121}, {"atoms": "Si2–O9", "group": "O(N)", "length_ang": 1.801, "bond_order": 0.52, "charge": -0.64, "hydrogen_bonds_accepted": 1, "angle_from_the_leaving_atom": 94}]}, {"point": "saddle 2", "what": "Between the two ends of its descents, H29 moves from O12 to N7.", "unstable_mode_per_cm": "884i", "that_mode_mostly_changes": ["O12–H29", "N7–H29"], "free_energy_at_25_C_kJ_per_mol": {"ωB97M-V": 28.9, "PBE0-D3(BJ)": 32.5, "r²SCAN-D4": 19.1, "LC-ωPBE-D3(BJ)": 33.8, "ωB97M-V in C-PCM": 27.4}, "energy_without_thermal_terms_by_ωB97M-V_kJ_per_mol": -48.1, "note": "By ωB97M-V, with the thermal terms, it lies under a neighbouring minimum, and so is no barrier from that side.", "centre": "Si2", "centre's_charge": 1.76, "centre's_neighbours": [{"atoms": "Si2–N7", "group": "NH₂(Si), which leaves", "length_ang": 1.916, "bond_order": 0.5, "charge": -1.03, "hydrogen_bonds_accepted": 0}, {"atoms": "Si2–F1", "group": "F", "length_ang": 1.762, "bond_order": 0.43, "charge": -0.62, "hydrogen_bonds_accepted": 0, "angle_from_the_leaving_atom": 175}, {"atoms": "Si2–N3", "group": "NH(Si)", "length_ang": 1.735, "bond_order": 0.75, "charge": -1.18, "hydrogen_bonds_accepted": 0, "angle_from_the_leaving_atom": 94}, {"atoms": "Si2–N5", "group": "NH(Si)", "length_ang": 1.741, "bond_order": 0.75, "charge": -1.17, "hydrogen_bonds_accepted": 0, "angle_from_the_leaving_atom": 94}, {"atoms": "Si2–O9", "group": "O(N)", "length_ang": 1.708, "bond_order": 0.63, "charge": -0.65, "hydrogen_bonds_accepted": 0, "angle_from_the_leaving_atom": 85}], "other_changing_bonds": [{"atoms": "N7–H29", "length_ang": 1.231, "bond_order": 0.49}, {"atoms": "O12–H29", "length_ang": 1.299, "bond_order": 0.36}]}, {"point": "intermediate 2", "what": "an adduct", "molecules": "Si₄H₁₅N₄OF + OH⁻ + 2 H₂O", "free_energy_at_25_C_kJ_per_mol": {"ωB97M-V": 30.4, "PBE0-D3(BJ)": 36.8, "r²SCAN-D4": 25.0, "LC-ωPBE-D3(BJ)": 36.7, "ωB97M-V in C-PCM": 31.9}, "energy_without_thermal_terms_by_ωB97M-V_kJ_per_mol": -53.4, "centre": "Si2", "centre's_charge": 1.77, "centre's_neighbours": [{"atoms": "Si2–N7", "group": "NH₂(Si), which leaves", "length_ang": 1.964, "bond_order": 0.45, "charge": -0.97, "hydrogen_bonds_accepted": 0}, {"atoms": "Si2–F1", "group": "F", "length_ang": 1.741, "bond_order": 0.45, "charge": -0.62, "hydrogen_bonds_accepted": 0, "angle_from_the_leaving_atom": 175}, {"atoms": "Si2–N3", "group": "NH(Si)", "length_ang": 1.729, "bond_order": 0.76, "charge": -1.18, "hydrogen_bonds_accepted": 0, "angle_from_the_leaving_atom": 92}, {"atoms": "Si2–N5", "group": "NH(Si)", "length_ang": 1.736, "bond_order": 0.75, "charge": -1.18, "hydrogen_bonds_accepted": 0, "angle_from_the_leaving_atom": 92}, {"atoms": "Si2–O9", "group": "O(N)", "length_ang": 1.702, "bond_order": 0.64, "charge": -0.65, "hydrogen_bonds_accepted": 0, "angle_from_the_leaving_atom": 83}]}, {"point": "saddle 3", "what": "Between the two ends of its descents, Si2–N7 breaks.", "unstable_mode_per_cm": "84i", "that_mode_mostly_changes": ["Si2–N7"], "free_energy_at_25_C_kJ_per_mol": {"ωB97M-V": 41.0, "PBE0-D3(BJ)": 50.7, "r²SCAN-D4": 39.7, "LC-ωPBE-D3(BJ)": 53.1, "ωB97M-V in C-PCM": 44.2}, "energy_without_thermal_terms_by_ωB97M-V_kJ_per_mol": -32.0, "centre": "Si2", "centre's_charge": 1.85, "centre's_neighbours": [{"atoms": "Si2–N7", "group": "NH₂(Si), which leaves", "length_ang": 2.667, "bond_order": 0.14, "charge": -1.02, "hydrogen_bonds_accepted": 0}, {"atoms": "Si2–F1", "group": "F", "length_ang": 1.662, "bond_order": 0.54, "charge": -0.6, "hydrogen_bonds_accepted": 0, "angle_from_the_leaving_atom": 177}, {"atoms": "Si2–N3", "group": "NH(Si)", "length_ang": 1.698, "bond_order": 0.81, "charge": -1.18, "hydrogen_bonds_accepted": 0, "angle_from_the_leaving_atom": 80}, {"atoms": "Si2–N5", "group": "NH(Si)", "length_ang": 1.704, "bond_order": 0.8, "charge": -1.18, "hydrogen_bonds_accepted": 0, "angle_from_the_leaving_atom": 81}, {"atoms": "Si2–O9", "group": "O(N)", "length_ang": 1.668, "bond_order": 0.68, "charge": -0.64, "hydrogen_bonds_accepted": 0, "angle_from_the_leaving_atom": 82}]}, {"point": "the products' complex", "molecules": "Si₃H₁₁N₃O₂F⁻ + SiH₅N + 2 H₂O", "free_energy_at_25_C_kJ_per_mol": {"ωB97M-V": -47.6, "PBE0-D3(BJ)": -36.7, "r²SCAN-D4": -46.4, "LC-ωPBE-D3(BJ)": -39.3, "ωB97M-V in C-PCM": -47.6}, "energy_without_thermal_terms_by_ωB97M-V_kJ_per_mol": -131.2, "centre": "Si2", "centre's_charge": 1.8, "centre's_neighbours": [{"atoms": "Si2–N7", "group": "NH₂(Si), which leaves", "length_ang": 3.867, "bond_order": 0, "charge": -1.01, "hydrogen_bonds_accepted": 1}, {"atoms": "Si2–F1", "group": "F", "length_ang": 1.755, "bond_order": 0.43, "charge": -0.64, "hydrogen_bonds_accepted": 0}, {"atoms": "Si2–N3", "group": "NH(Si)", "length_ang": 1.745, "bond_order": 0.72, "charge": -1.18, "hydrogen_bonds_accepted": 1}, {"atoms": "Si2–N5", "group": "NH(Si)", "length_ang": 1.746, "bond_order": 0.72, "charge": -1.18, "hydrogen_bonds_accepted": 0}, {"atoms": "Si2–O9", "group": "O(N)", "length_ang": 1.81, "bond_order": 0.51, "charge": -0.65, "hydrogen_bonds_accepted": 1}, {"atoms": "Si2–O11", "group": "OH", "length_ang": 1.696, "bond_order": 0.67, "charge": -0.89, "hydrogen_bonds_accepted": 1}], "imaginary_modes_counted_as_real_per_cm": ["2i"]}], "barrier": {"at_25_C_kJ_per_mol": {"ωB97M-V": 59.7, "PBE0-D3(BJ)": 57.4, "r²SCAN-D4": 56.6, "LC-ωPBE-D3(BJ)": 64.6, "ωB97M-V in C-PCM": 59.4}, "range_over_the_methods_kJ_per_mol": 8.0, "that_range_as_percent_of_ωB97M-V's_barrier": 13, "by_ωB97M-V_it_runs": "from intermediate 1 to saddle 3", "its_parts_by_ωB97M-V_kJ_per_mol": {"energy_in_a_vacuum": 102.4, "the_continuum": -28.5, "zero_point_energy": -8.7, "thermal_enthalpy": 0.7, "minus_T_times_entropy": -6.2}, "the_same_rise_by_the_structures'_B3LYP-D4_kJ_per_mol": 54.3}, "rates": [{"celsius": 25, "barrier_by_ωB97M-V_kJ_per_mol": 59.7, "log10_of_the_rate_per_second_with_1_mol_per_L_of_etchant": {"ωB97M-V": 2.3, "PBE0-D3(BJ)": 2.7, "r²SCAN-D4": 2.9, "LC-ωPBE-D3(BJ)": 1.5, "ωB97M-V in C-PCM": 2.4}, "log10_of_the_dilute_rate_constant_from_the_separate_reactants_by_ωB97M-V_L_per_mol_s": 5.6}, {"celsius": 80, "barrier_by_ωB97M-V_kJ_per_mol": 58.9, "log10_of_the_rate_per_second_with_1_mol_per_L_of_etchant": {"ωB97M-V": 4.2, "PBE0-D3(BJ)": 3.7, "r²SCAN-D4": 4.6, "LC-ωPBE-D3(BJ)": 3.4, "ωB97M-V in C-PCM": 4.2}}], "ways_into_side_wells": [{"from": "the reactants' complex", "to": "an adduct", "point": "saddle 4", "what": "Between the two ends of its descents, Si2–O11 forms and H14 moves from O11 to O13.", "unstable_mode_per_cm": "88i", "that_mode_mostly_changes": ["Si2–O11"], "free_energy_at_25_C_kJ_per_mol": {"ωB97M-V": 61.8, "PBE0-D3(BJ)": 67.2, "r²SCAN-D4": 59.8, "LC-ωPBE-D3(BJ)": 69.9, "ωB97M-V in C-PCM": 61.9}, "energy_without_thermal_terms_by_ωB97M-V_kJ_per_mol": -16.9, "centre": "Si2", "centre's_charge": 1.81, "centre's_neighbours": [{"atoms": "Si2–N7", "group": "NH(Si), which leaves", "length_ang": 1.726, "bond_order": 0.76, "charge": -1.19, "hydrogen_bonds_accepted": 1}, {"atoms": "Si2–F1", "group": "F", "length_ang": 1.654, "bond_order": 0.56, "charge": -0.59, "hydrogen_bonds_accepted": 0, "angle_from_the_leaving_atom": 100}, {"atoms": "Si2–N3", "group": "NH(Si)", "length_ang": 1.711, "bond_order": 0.78, "charge": -1.19, "hydrogen_bonds_accepted": 0, "angle_from_the_leaving_atom": 117}, {"atoms": "Si2–N5", "group": "NH(Si)", "length_ang": 1.719, "bond_order": 0.77, "charge": -1.18, "hydrogen_bonds_accepted": 1, "angle_from_the_leaving_atom": 117}, {"atoms": "Si2–O11", "group": "OH₂", "length_ang": 2.652, "bond_order": 0.12, "charge": -0.85, "hydrogen_bonds_accepted": 0, "angle_from_the_leaving_atom": 80}]}], "net_reaction": {"about": "That bond's reaction with the neutral reagent, between separate molecules in the continuum with no explicit water, each at 1 mol/L but for water, which is pure. Against eight measured equilibria, ωB97M-V's net reactions are 28 kJ/mol (109%) too favourable for the four in which HF replaces a borate's OH, and 6 (47%) off on average for the rest.", "smiles": "F[Si](N[SiH3])(N[SiH3])N[SiH3] + NO >> NO[Si](F)(N[SiH3])N[SiH3] + N[SiH3]", "free_energy_at_25_C_kJ_per_mol": {"ωB97M-V": -20.9, "PBE0-D3(BJ)": -14.6, "r²SCAN-D4": -23.8, "LC-ωPBE-D3(BJ)": -12.7, "CCSD(T)": -21.3, "ωB97M-V in C-PCM": -21.7}, "energy_without_thermal_terms_by_ωB97M-V_kJ_per_mol": -18.0}, "starts_in_the_search": 9275, "doubts": ["Some of these results are doubtful; see the notes after them."], "series": ["SiF–NHSiH₃, with F or NHSiH₃ on the centre, in which what changes is the number of NHSiH₃ groups on the centre", "Si(NHSiH₃)₂F–NHSiH₃ with each etchant"], "structures_ang": {"the separate cluster": ["F 2.335 0.497 1.567", "Si 1.005 0.212 0.675", "N 0.763 -1.472 0.594", "Si -0.725 -2.318 0.884", "N 1.253 0.856 -0.883", "Si 0.947 0.055 -2.392", "N -0.323 0.971 1.425", "Si -1.495 1.994 0.653", "H 1.566 -2.056 0.354", "H -1.124 -2.294 2.315", "H -0.524 -3.727 0.468", "H -1.836 -1.725 0.099", "H 1.613 1.810 -0.951", "H 1.922 -1.033 -2.667", "H 1.054 1.072 -3.465", "H -0.410 -0.544 -2.410", "H -0.460 0.817 2.426", "H -0.924 3.302 0.241", "H -2.584 2.236 1.629", "H -2.053 1.347 -0.560"], "the reactants' complex": ["F 2.992 0.580 -0.163", "Si 1.421 0.779 0.254", "N 1.380 2.403 0.795", "Si 0.029 3.347 1.328", "N 1.055 -0.314 1.518", "Si 1.366 -0.073 3.206", "N 0.436 0.499 -1.093", "Si -0.019 1.607 -2.331", "O -0.755 -2.001 -1.446", "N -2.110 -1.727 -1.085", "O 0.528 -3.045 0.531", "O -2.009 -0.576 1.396", "O -0.546 -2.403 -3.985", "H 2.288 2.870 0.836", "H -1.175 2.488 1.244", "H 0.207 3.809 2.729", "H -0.167 4.554 0.484", "H 0.931 -1.302 1.235", "H 1.051 -1.341 3.908", "H 0.511 1.012 3.751", "H 2.779 0.295 3.493", "H 0.020 -0.462 -1.199", "H -0.779 0.860 -3.362", "H 1.159 2.253 -2.972", "H -0.880 2.710 -1.823", "H -2.643 -2.598 -1.192", "H -2.494 -1.096 -1.799", "H -0.120 -3.454 1.123", "H -0.020 -2.655 -0.241", "H -1.056 -0.382 1.473", "H -2.094 -1.007 0.488", "H -0.631 -2.276 -2.974", "H -0.658 -3.353 -4.128"], "saddle 1": ["F 2.569 1.283 -0.709", "Si 1.249 0.421 -0.229", "N 0.395 1.612 0.645", "Si 0.806 3.260 0.959", "N 1.743 -0.821 0.833", "Si 1.847 -0.719 2.559", "N 0.703 -0.169 -1.730", "Si 1.233 0.237 -3.324", "O -1.454 -0.654 0.365", "N -1.248 -2.065 0.415", "O -2.282 0.238 2.624", "O -1.733 -2.633 -2.210", "O -2.702 0.051 -1.752", "H -0.511 1.292 0.987", "H -0.241 3.825 1.845", "H 2.126 3.381 1.632", "H 0.873 4.082 -0.279", "H 2.113 -1.673 0.410", "H 2.541 0.519 2.997", "H 2.610 -1.899 3.035", "H 0.512 -0.731 3.211", "H -0.124 -0.763 -1.679", "H 2.642 -0.170 -3.567", "H 1.152 1.697 -3.596", "H 0.357 -0.477 -4.285", "H -1.866 -2.451 1.139", "H -0.295 -2.208 0.769", "H -1.937 -0.130 1.729", "H -1.519 0.187 3.218", "H -2.162 -1.769 -2.368", "H -1.527 -2.572 -1.225", "H -2.225 -0.238 -0.881", "H -3.645 0.059 -1.537"], "intermediate 1": ["F -0.809 -1.407 -0.860", "Si -0.071 0.145 -0.355", "N 1.463 -0.467 -0.983", "Si 1.576 -1.727 -2.164", "N -1.195 0.944 -1.422", "Si -2.551 0.236 -2.202", "N -0.524 -0.264 1.283", "Si -1.206 -1.749 1.813", "O 0.779 1.662 0.112", "N -0.014 2.688 0.715", "O 2.723 -1.567 1.357", "O -2.661 2.123 1.431", "O 2.860 1.240 1.853", "H 2.194 0.241 -1.067", "H 1.352 -3.074 -1.583", "H 2.970 -1.700 -2.690", "H 0.668 -1.574 -3.331", "H -1.131 1.957 -1.488", "H -2.209 -0.740 -3.271", "H -3.308 1.342 -2.856", "H -3.499 -0.447 -1.280", "H 0.084 3.508 0.107", "H -0.402 -2.959 1.492", "H -2.584 -1.994 1.309", "H -1.298 -1.680 3.301", "H -1.731 2.347 1.144", "H 0.472 2.941 1.582", "H 2.256 -1.261 0.537", "H 3.552 -1.955 1.037", "H -0.201 0.360 2.019", "H -2.643 1.153 1.433", "H 2.949 0.265 1.824", "H 2.138 1.411 1.201"], "saddle 2": ["F 0.749 -2.002 0.852", "Si -0.239 -0.668 0.263", "N 0.753 0.427 1.172", "Si 2.081 0.014 2.185", "N -1.623 -1.451 0.972", "Si -1.623 -2.921 1.871", "N -1.277 0.738 -0.523", "Si -2.283 0.374 -1.930", "O 0.175 -1.049 -1.350", "N 1.445 -1.621 -1.684", "O 0.709 3.841 0.909", "O 0.432 2.431 -1.303", "O 2.636 0.935 -1.900", "H 0.584 1.426 1.077", "H 1.714 -0.865 3.327", "H 3.213 -0.642 1.477", "H 2.603 1.285 2.759", "H -2.531 -1.001 0.880", "H -3.030 -3.172 2.292", "H -0.797 -2.878 3.107", "H -1.182 -4.107 1.089", "H -1.832 1.207 0.201", "H -1.501 0.590 -3.166", "H -2.815 -1.008 -1.906", "H -3.433 1.315 -1.926", "H 1.272 -2.112 -2.565", "H 1.633 -2.348 -0.985", "H -0.186 3.937 1.265", "H -0.466 1.576 -0.913", "H 0.586 3.355 0.036", "H 0.072 2.918 -2.058", "H 2.331 -0.004 -1.826", "H 1.830 1.481 -1.700"], "intermediate 2": ["F 0.515 0.656 -2.147", "Si 0.463 0.498 -0.414", "N -1.264 0.531 -0.450", "Si -2.258 0.714 -1.844", "N 1.411 1.945 -0.266", "Si 1.992 2.924 -1.562", "N 0.497 0.183 1.524", "Si 2.020 -0.394 2.263", "O 1.281 -0.994 -0.474", "N 1.120 -1.885 -1.584", "O -3.179 -0.083 2.087", "O -1.273 -1.811 1.885", "O -1.183 -3.120 -0.446", "H -2.464 -0.814 2.043", "H -2.043 1.996 -2.567", "H -2.111 -0.378 -2.843", "H -3.671 0.697 -1.376", "H 1.632 2.296 0.663", "H 2.742 4.054 -0.948", "H 0.917 3.510 -2.405", "H 2.927 2.211 -2.472", "H 0.142 1.010 2.018", "H 2.033 -1.869 2.227", "H 3.190 0.171 1.562", "H 2.033 0.066 3.673", "H -1.781 0.402 0.420", "H 1.961 -2.467 -1.556", "H -0.225 -0.604 1.705", "H -1.201 -2.645 0.437", "H -3.908 -0.409 1.540", "H -1.097 -2.344 2.673", "H -0.417 -2.732 -0.934", "H 1.200 -1.315 -2.434"], "saddle 3": ["F 0.456 1.019 -2.528", "Si 0.594 0.616 -0.921", "N -1.029 0.203 -0.643", "Si -2.312 0.169 -1.803", "N 1.364 2.041 -0.391", "Si 1.857 3.392 -1.361", "N 0.721 0.059 1.684", "Si 2.182 -0.801 2.068", "O 1.712 -0.620 -0.992", "N 1.253 -1.932 -1.356", "O -3.495 0.543 2.019", "O -1.775 -1.394 1.780", "O -1.097 -3.102 -0.135", "H -2.831 -0.228 1.925", "H -2.554 1.508 -2.401", "H -2.068 -0.774 -2.927", "H -3.540 -0.262 -1.091", "H 1.573 2.123 0.601", "H 2.512 4.363 -0.450", "H 0.710 4.061 -2.027", "H 2.821 3.005 -2.422", "H 0.594 0.938 2.190", "H 2.117 -2.148 1.457", "H 3.359 -0.057 1.557", "H 2.388 -0.985 3.534", "H -1.263 -0.241 0.249", "H 1.945 -2.553 -0.926", "H -0.149 -0.499 1.813", "H -1.366 -2.473 0.605", "H -4.024 0.511 1.209", "H -1.711 -1.836 2.639", "H -0.355 -2.638 -0.588", "H 1.411 -2.007 -2.367"], "the products' complex": ["F 0.262 1.783 1.322", "Si 0.699 0.939 -0.154", "N -0.796 1.492 -0.863", "Si -1.997 2.467 -0.106", "N 0.749 -0.553 0.751", "Si 0.613 -0.723 2.456", "N -2.353 -1.365 -0.732", "Si -2.082 -2.697 0.341", "O 1.108 0.137 -1.724", "N 2.499 -0.084 -1.964", "O 2.120 1.863 -0.203", "O -0.567 -1.588 -2.978", "O 3.494 2.165 2.131", "H 3.072 1.555 2.754", "H -2.609 1.819 1.084", "H -1.533 3.816 0.313", "H -3.085 2.672 -1.104", "H 0.980 -1.396 0.231", "H -0.704 -0.313 3.008", "H 0.798 -2.165 2.779", "H 1.650 0.027 3.221", "H -1.843 -0.493 -0.558", "H -0.737 -3.274 0.101", "H -2.178 -2.369 1.790", "H -3.113 -3.719 0.028", "H 2.608 -0.045 -2.981", "H 2.699 -1.054 -1.698", "H 2.716 1.440 -0.862", "H -0.910 1.335 -1.863", "H -1.288 -1.621 -2.307", "H 0.078 -0.963 -2.559", "H -3.326 -1.144 -0.948", "H 2.975 2.054 1.294"], "saddle 4": ["F -1.149 -1.726 -1.082", "Si -0.176 -0.828 -0.092", "N 1.373 -1.337 -0.613", "Si 1.896 -1.676 -2.223", "N -0.688 -1.395 1.448", "Si -1.540 -2.876 1.758", "N -0.674 0.762 -0.544", "Si -1.997 1.112 -1.613", "O 1.677 1.904 -1.725", "N 2.676 1.777 -0.712", "O 1.352 0.631 1.512", "O -2.622 0.881 2.320", "O -0.547 2.384 1.815", "H 0.695 1.372 1.724", "H 0.906 -1.125 -3.179", "H 2.033 -3.133 -2.496", "H 3.223 -1.054 -2.469", "H -0.134 -1.043 2.229", "H -2.919 -2.815 1.213", "H -1.604 -3.051 3.229", "H -0.877 -4.067 1.164", "H -2.207 0.054 2.016", "H -3.293 0.519 -1.190", "H -2.157 2.587 -1.652", "H -1.701 0.623 -2.981", "H 3.429 1.219 -1.126", "H 3.059 2.718 -0.582", "H 1.917 1.023 0.798", "H 2.109 -1.281 0.090", "H 0.865 1.492 -1.336", "H -1.883 1.555 2.167", "H -0.619 1.453 0.235", "H -0.423 3.340 1.895"]}, "notes_on_the_results": {"doubts": ["For saddle 1: the surface is so flat that the vibrations don't confirm it as a saddle."]}, "run_times": ["search by a learned potential (OrbMol-v2) plus a model of solvation (33 atoms): 829 s on 32 vCPUs (AMD EPYC).", "convergence of saddles, with the descents to their ends, by B3LYP-D4 in C-PCM water, in PySCF, 5 runs (33 atoms): 814 to 2,020 s each on 16 vCPUs (AMD EPYC, Intel Xeon).", "relaxation of the lowest candidates by B3LYP-D4 in C-PCM water, in PySCF, 4 runs (33 atoms): 620 to 736 s each on 16 vCPUs (AMD EPYC, Intel Xeon).", "vibrations by B3LYP-D4 in C-PCM water, in PySCF, 8 runs (33 atoms): 884 to 1,642 s each on 32 vCPUs (AMD EPYC, Intel Xeon).", "def2-TZVPD single points in PySCF, in four functionals in SMD water, and in ωB97M-V also in C-PCM and a vacuum, 10 runs (33 atoms): 712 to 1,311 s each on 8 vCPUs (AMD EPYC, Intel Xeon).", "search by a learned potential (OrbMol-v2) plus a model of solvation, 5 runs (5 to 20 atoms): 11 to 217 s each on 16 vCPUs (AMD EPYC, Intel Xeon).", "relaxation of the lowest candidates by B3LYP-D4 in C-PCM water, in PySCF, 2 runs (18 to 20 atoms): 187 to 279 s each on 8 vCPUs (AMD EPYC).", "vibrations by B3LYP-D4 in C-PCM water, in PySCF, 2 runs (18 to 20 atoms): 277 to 279 s each on 16 vCPUs (AMD EPYC, Intel Xeon).", "relaxation of the lowest candidates by B3LYP-D4 in C-PCM water, in PySCF, 5 runs (5 to 13 atoms): 19 to 147 s each on 4 vCPUs (AMD EPYC).", "vibrations by B3LYP-D4 in C-PCM water, in PySCF, 5 runs (5 to 13 atoms): 11 to 197 s each on 4 vCPUs (AMD EPYC).", "def2-TZVPD single points in PySCF, in four functionals in SMD water, and in ωB97M-V also in C-PCM and a vacuum, 7 runs (5 to 20 atoms): 28 to 386 s each on 4 vCPUs (AMD EPYC).", "search by a learned potential (OrbMol-v2) plus a model of solvation, 2 runs (5 to 7 atoms): 22 to 72 s each on 4 vCPUs (AMD EPYC)."]}